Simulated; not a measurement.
{"formula": "Cs2Tb6N2Te7", "space_group": "C2/m", "property": "effective masses", "method": {"name": "r²SCAN+rVV10 without spin–orbit coupling or phonons, as the bare bands' conductivity masses, averaged over each edge's carriers at 300 K", "program": "Our DFT code and BoltzTraP2 26.3.1", "known_error": "We have no test with 4f electrons in the core, and in our tests against HSE06 with spin–orbit coupling, r²SCAN's mean masses were 8% off for the electrons of 12 semiconductors and 13% off for the holes of nine, which were mostly too light."}, "notes": ["A carrier's mass is the harmonic mean over directions.", "The distance to the next band is the least at one k-point, among the states within 0.1 eV of the edge.", "Spin–orbit coupling on its heavy atoms can change the masses markedly.", "Real 4f levels, which are left out, can lie within the gap, and then take the place of a band edge.", "Coordinates of k are in the reciprocal axes of the conventional cell.", "The remaining notes are on the crystal's structure and ground state.", "Tb is calculated as trivalent, with its 4f electrons held in the core, so their moment and levels are left out. Its PAW file is pslibrary's, regenerated with an added f projector that was set by agreement with VASP.", "Without spin–orbit coupling, a narrow gap in r²SCAN+rVV10 of a compound of Sb, Te, Hg or Tl can be too wide as well as too narrow.", "With spin–orbit coupling a gap in r²SCAN+rVV10 is usually too narrow, so it needn't be nearer the real one than the gap without.", "The ground state's values with spin–orbit coupling are our DFT code's without it, plus the changes that VASP finds in r²SCAN, since our DFT code can't add it with our PAW files that hold 4f electrons in the core."], "caution": "The crystal's structure or ground state is in some doubt; see the notes after the results.", "values": {"electron_mass_mₑ": 0.45, "electron_masses_by_direction_mₑ": {"along b": 0.19, "at 13° from a": 1.3, "at 13° from the normal to the ab plane": 1.6}, "electron_density_of_states_mass_mₑ": 0.69, "effective_density_of_conduction_states_at_300_K_per_cm3": 1.4e+19, "conduction_bottom_at": "zone-boundary point k = (1, 0, 0)", "distance_to_the_next_conduction_band_eV": 0.19, "hole_mass_mₑ": 0.36, "hole_masses_by_direction_mₑ": {"along b": 0.15, "at 18° from the normal to the ab plane": 0.85, "at 18° from a": 1.5}, "hole_density_of_states_mass_mₑ": 0.54, "effective_density_of_valence_states_at_300_K_per_cm3": 9.9e+18, "valence_top_at": "Γ", "distance_to_the_next_valence_band_eV": 0.33}, "structure": {"cell": {"a": 23.922, "b": 4.199, "c": 11.375, "beta": 103.63}, "sites": [["Cs", "4i", 0.0658, 0, 0.6979], ["Tb", "4i", 0.1649, 0, 0.3902], ["Tb", "4i", 0.2155, 0, 0.1298], ["Tb", "4i", 0.4094, 0, 0.863], ["N", "4i", 0.1373, 0, 0.1945], ["Te", "2a", 0, 0, 0], ["Te", "4i", 0.2402, 0, 0.6621], ["Te", "4i", 0.3362, 0, 0.0585], ["Te", "4i", 0.4245, 0, 0.5944]], "relaxed_in": "r²SCAN+rVV10", "starting_structure": "a calculated one from the Materials Project"}, "ground_state": {"method": "r²SCAN+rVV10", "program": "our DFT code", "energy_above_hull_meV_per_atom": 0, "magnetic_order_without_4f_moments": "none"}, "notes_on_the_results": {"notes": ["The remaining notes are on the crystal's structure and ground state.", "The ground state's band edges weren't searched for again with spin–orbit coupling, so its gap with that may be too wide."]}, "run_times": {"this_property": ["Our DFT code, r²SCAN+rVV10 single point with band energies, 6 runs (17 atoms, 20 k-points): from 11 s (bands at 36 k-points) to 69 s (bands at 320 k-points) on 16 vCPUs (AMD EPYC), summing to 3.4 min.", "BoltzTraP2, band interpolation and Boltzmann transport (17 atoms, 5 bands, 511 irreducible k-points): 24 s on 4 vCPUs (Intel Xeon).", "Together these used 56 vCPU-minutes."]}}